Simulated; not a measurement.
{"formula": "Mn5Fe5Si6", "space_group": "Amm2", "property": "magnetocrystalline anisotropy and orbital moments", "method": {"name": "r²SCAN with spin–orbit coupling, in the projected form, by second variation, summed by tetrahedra, without the spins' canting", "program": "dft", "known_error": "On 20 ferromagnetic metals in our tests, given their measured structures and orders, it had the measured easy direction for 16 and the anisotropy constant within a factor of two for 10, but another order can reverse its sign. r²SCAN has no unique form for spins that can tilt. On 60 random magnets with small cells, in the DFT code but with smearing, older PAW data and coarser k-meshes, the spin–orbit part in its multicollinear form, which we trust less, differed from the projected form's by a median of 21%, and had the other sign for 6."}, "notes": ["The anisotropy field is 2K/M, the magnetic hardness is √(K/μ₀M²), and the bound on the energy product is for a coercivity as large as that field.", "The anisotropy is for 0 K, and includes the dipolar energy. We haven't tested the orbital moments against measurements.", "An element's sites are numbered as they come in the structure.", "The remaining notes are on the crystal's structure and ground state.", "r²SCAN puts the magnetic metals Cr, Fe and Co too low in energy beside many of their compounds, so one that has been made can seem unstable, most of all where that element is among its competing phases.", "r²SCAN can give a metal moments that are too large, or that the real one lacks, and can choose the wrong order."], "caution": "The crystal's structure or ground state is in some doubt; see the notes after the results.", "structure": {"cell": {"a": 4.691, "b": 11.799, "c": 6.949}, "sites": [["Mn", "2a", 0, 0, 0], ["Mn", "4d", 0, 0.1163, 0.362], ["Mn", "4e", 0.5, 0.1173, 0.1283], ["Fe", "2b", 0.5, 0, 0.4961], ["Fe", "8f", 0.2496, 0.1692, 0.748], ["Si", "2a", 0, 0, 0.6486], ["Si", "2b", 0.5, 0, 0.8394], ["Si", "4d", 0, 0.2015, 0.0441], ["Si", "4e", 0.5, 0.197, 0.4493]], "relaxed_in": "r²SCAN", "starting_structure": "a calculated one from the Materials Project"}, "values": {"anisotropy_constant_MJ_per_m3": 0.078, "anisotropy_energy_meV_per_magnetic_atom": 0.0094, "easy_axis": "b", "hard_axis": "a", "direction_is_clear_of_the_k_point_error": true, "anisotropy_field_T": 0.13, "magnetic_hardness_parameter": 0.21, "bound_on_the_energy_product_kJ_per_m3": 142, "spin_magnetisation_T": 1.49, "orbital_moments_μB": {"spins along b": {"Mn1": 0.027, "Mn2": 0.019, "Mn3": 0.018, "Fe1": 0.07, "Fe2": 0.045}, "spins along c": {"Mn1": 0.02, "Mn2": 0.023, "Mn3": 0.017, "Fe1": 0.057, "Fe2": 0.044}}}, "ground_state": {"method": "r²SCAN", "program": "dft", "energy_above_hull_meV_per_atom": 10, "magnetic_order": "ferromagnetic"}, "notes_on_the_results": {"notes": ["Spin–orbit coupling is added to the collinear state by second variation. In r²SCAN the spin moments within atomic spheres are Mn1 3.06, Mn2 3.19, Mn3 3.25, Fe1 2.31, Fe2 1.85, Si1 −0.13, Si2 −0.14, Si3 −0.14, Si4 −0.13 μB. The magnetic atoms are taken to be those of Mn1, Mn2, Mn3, Fe1 and Fe2.", "The easiest direction is b. Spins along c cost 0.0094 meV per magnetic atom more, and along a, the hardest, 0.0395. The barrier between the first two is K = 0.078 MJ/m³, to within about 0.027 from the k-points and how they are summed.", "In meV per magnetic atom, the energy along c less that along b is made of +0.0062 from spin–orbit coupling in second variation with smearing, −0.0010 from removing the smearing and +0.0042 from the dipolar fields between the atoms (without a sample's shape). Half the change in each element's spin–orbit energy is Mn +0.0034, Fe +0.0024, Si −0.0002. That splits what two elements cause together equally between them, and would add up to the first part if second order were exact.", "Orbital moments are means over a site's atoms, projected on orthogonalised (Löwdin) atomic orbitals, in second variation, and positive where parallel to the atom's spin.", "The dipolar part is summed over the spin density of the run without spin–orbit coupling. It leaves out each atom's field on itself, taking an atom to be all the points that lie nearest to it. With touching spheres as the atoms, it would be +0.0044 meV per magnetic atom, in place of +0.0042.", "In its projected form, r²SCAN sees the spin density only along the direction that is being tested, so a tilt of the spins away from that direction has no exchange field. Symmetry lets the spins cant when they lie along some of these directions. The projected form leaves out the energy of that canting, which can exceed the whole anisotropy, and reverse its sign.", "The finest k-mesh has 2,304 points. The directions' energies are summed on it by tetrahedra, which have no smearing but converge more slowly with the k-mesh. The density, the spin and orbital moments and the elements' shares have a Gaussian smearing of 0.1 eV. The PAW data and the cutoff, of 561 eV, are the defaults of the DFT code.", "The remaining notes are on the crystal's structure and ground state.", "Learned potentials relaxed some other structures of this formula and put them higher, and DFT didn't calculate them, so one may still be lower."]}, "run_times": {"this_property": ["r²SCAN single point (16 atoms, 288 k-points, spin-polarised): 44 s on 8 vCPUs (Intel Xeon).", "NumPy and SciPy, dipolar sum over the spin density: 6 s on 8 vCPUs (Intel Xeon).", "r²SCAN single point with force-theorem magnetic anisotropy, continued from the converged state (16 atoms, 288 k-points, 2,304-point k-mesh for the non-self-consistent bands, spin-polarised): 7.5 min on 8 vCPUs (Intel Xeon).", "Together these used 66 vCPU-minutes."]}}